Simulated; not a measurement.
{"material": "amorphous Si₀.₈B₀.₂O₁.₉ on Si", "family": "amorphous insulators on silicon, germanium and other cubic channels", "design": {"channel": "Si", "host": "Si", "guest": "B", "share": 0.2, "nitrogen": 0}, "what": "one periodic stack of amorphous Si₀.₈B₀.₂O₁.₉ and Si(001), with two interfaces", "formula": "B8O92Si120", "method": "A stack is periodic, with two abrupt interfaces on Si(001), and has no native oxide, interlayer, hydrogen or fixed charge. The insulator has just enough extra anions to take the electrons of the faces' cut bonds. The insulator was melted and quenched between the faces by the learned potential PET-MAD, with every mass set to 25 u, under restraints that keep the channel whole, its back bonds free of anions, the anions apart and the film unpolarised. Then r²SCAN relaxed it for up to about eight steps at one k-point, with the channel's inner planes held, and lined up the two sides by the potentials at their atoms. The insulator's edges are medians over 6 cells of the glass alone, which PET-MAD quenched and r²SCAN relaxed. They are from PBE0 with 1/ε∞ of exact exchange, in one snapshot of PET-MAD's zero-point and 300 K vibrations. The channel's edges are HSE06's at r²SCAN's lattice, with the valence edge raised as spin–orbit coupling raises r²SCAN's. The code is our DFT code, but for the channel's lattice and spin–orbit shift and the glass's ε∞, which are VASP's.", "check_against_measurements": {"summary": "This method failed its check, against internal photoemission from one group on 12 channels and photoemission from seven groups on silicon. Between channels, a change in the insulator's conduction edge over the channel's valence edge was 0.68 eV off (root mean square), where 0.5 was allowed and predicting no change gives 0.70. A change of insulator was 0.69 eV off for electrons, against 0.64, and 0.87 for holes, against 0.92. Without silica, both were about twice as far off as predicting no change. Against internal photoemission, the conduction edges of insulators other than silica lay 0.5 eV too low on silicon, on average, and 0.5 eV too high on germanium. Barriers for holes were 0.7 eV too high on average, and Al₂O₃'s and HfO₂'s on silicon 0.9 to 2.3 eV too high. Nine of the alloy channels weren't compared, SiGe among them. The channel's gap, which the barrier for electrons subtracts, is unchecked, as are the density, the permittivity and the bonds.", "properties": {}}, "caveats": ["The potential feels no long-range field, and it sets where the ions near the interface end up, and so the interface's dipole. Melting eight pairs again in r²SCAN moved their mean barriers by up to 0.7 eV, and the standard errors leave that out.", "A stack has a gap if r²SCAN gives it over 0.3 eV at its one k-point. The others are averaged in, and the mean is unsound if they are the majority.", "By our own rule, a cell is partly crystallised if its cations' strongest Bragg peak is over half a perfect crystal's. Glassy ones have 0.15 to 0.4 of it, and some lie between.", "The hybrid's gaps of these glasses can miss those of real films by about 2 eV either way. Silica's is 9.9 eV against a measured 8.9 (Afanas'ev and Stesmans, 2000)."], "against_photoemission": "This very pair wasn't compared. In the check's SiO₂ on Si, the insulator's conduction edge over the channel's valence edge is 0.11 eV below the median of 3 series of measurements (whose values span 0.2 eV), and the barrier for holes is 1.13 eV above the median of 5 series of measurements (whose values span 0.5 eV). This design may miss by another amount.", "this_stack": {"electron_barrier_ev": 3.554, "hole_barrier_ev": 5.448, "r2scan_gap_at_one_k_point_ev": 1.21}, "mean_of_all_stacks": {"electron_barrier_ev": 3.015, "hole_barrier_ev": 5.987, "percent_with_a_gap": 100.0}, "partly_crystallised": false, "strongest_bragg_peak_of_the_cations": 0.172, "mean_atom_of_the_channel_faces": {"bonds_to_insulator_anions": 2.0, "bonds_to_insulator_cations": 0.0, "bonds_along_the_face": 0.0, "share_with_under_four_bonds": 0.0}, "largest_force_left_ev_angstrom": 0.062, "quench_ps": 13.8, "structure_from_learned_potential": {"lattice_angstrom": [[10.88, 0.0, 0.0], [0.0, 10.88, 0.0], [0.0, 0.0, 30.326]], "sites_fractional": [["Si", 0.974, 0.0002, 0.4454], ["Si", 0.2713, 0.2751, 0.4462], ["Si", 0.0364, 0.4903, 0.4488], ["Si", 0.2293, 0.7117, 0.454], ["Si", 0.5088, 0.0154, 0.4465], ["Si", 0.711, 0.224, 0.4454], ["Si", 0.4877, 0.4685, 0.4466], ["Si", 0.8057, 0.7644, 0.4597], ["Si", 0.1367, 0.373, 0.3973], ["Si", 0.3734, 0.1251, 0.4024], ["Si", 0.1258, 0.8723, 0.4099], ["Si", 0.3784, 0.6221, 0.4068], ["Si", 0.6186, 0.367, 0.3985], ["Si", 0.8612, 0.1261, 0.4002], ["Si", 0.6322, 0.8618, 0.4122], ["Si", 0.8863, 0.6147, 0.4097], ["Si", 0.9975, 0.2489, 0.3583], ["Si", 0.2463, 0.9954, 0.3607], ["Si", 0.0011, 0.7482, 0.3617], ["Si", 0.2574, 0.5053, 0.357], ["Si", 0.4941, 0.2455, 0.3556], ["Si", 0.7411, 0.9912, 0.3594], ["Si", 0.5035, 0.7495, 0.3622], ["Si", 0.7525, 0.5013, 0.3609], ["Si", 0.125, 0.125, 0.3139], ["Si", 0.375, 0.375, 0.3139], ["Si", 0.125, 0.625, 0.3139], ["Si", 0.375, 0.875, 0.3139], ["Si", 0.625, 0.125, 0.3139], ["Si", 0.875, 0.375, 0.3139], ["Si", 0.625, 0.625, 0.3139], ["Si", 0.875, 0.875, 0.3139], ["Si", 0.0, 0.0, 0.2691], ["Si", 0.25, 0.25, 0.2691], ["Si", 0.0, 0.5, 0.2691], ["Si", 0.25, 0.75, 0.2691], ["Si", 0.5, 0.0, 0.2691], ["Si", 0.75, 0.25, 0.2691], ["Si", 0.5, 0.5, 0.2691], ["Si", 0.75, 0.75, 0.2691], ["Si", 0.125, 0.375, 0.2242], ["Si", 0.375, 0.125, 0.2242], ["Si", 0.125, 0.875, 0.2242], ["Si", 0.375, 0.625, 0.2242], ["Si", 0.625, 0.375, 0.2242], ["Si", 0.875, 0.125, 0.2242], ["Si", 0.625, 0.875, 0.2242], ["Si", 0.875, 0.625, 0.2242], ["Si", 0.0, 0.25, 0.1794], ["Si", 0.25, 0.0, 0.1794], ["Si", 0.0, 0.75, 0.1794], ["Si", 0.25, 0.5, 0.1794], ["Si", 0.5, 0.25, 0.1794], ["Si", 0.75, 0.0, 0.1794], ["Si", 0.5, 0.75, 0.1794], ["Si", 0.75, 0.5, 0.1794], ["Si", 0.125, 0.125, 0.1345], ["Si", 0.375, 0.375, 0.1345], ["Si", 0.125, 0.625, 0.1345], ["Si", 0.375, 0.875, 0.1345], ["Si", 0.625, 0.125, 0.1345], ["Si", 0.875, 0.375, 0.1345], ["Si", 0.625, 0.625, 0.1345], ["Si", 0.875, 0.875, 0.1345], ["Si", 0.0051, 0.0016, 0.0894], ["Si", 0.2482, 0.2497, 0.0872], ["Si", 0.9987, 0.5042, 0.0835], ["Si", 0.2442, 0.752, 0.0874], ["Si", 0.4999, 0.9999, 0.0935], ["Si", 0.7535, 0.2491, 0.0939], ["Si", 0.4928, 0.5022, 0.0888], ["Si", 0.7557, 0.7416, 0.0902], ["Si", 0.1235, 0.3689, 0.0377], ["Si", 0.3849, 0.1211, 0.0465], ["Si", 0.1188, 0.8785, 0.0398], ["Si", 0.3664, 0.6261, 0.0412], ["Si", 0.6255, 0.3667, 0.0516], ["Si", 0.8803, 0.1343, 0.0486], ["Si", 0.6215, 0.8675, 0.0534], ["Si", 0.8648, 0.6331, 0.0344], ["Si", 0.9548, 0.2782, 0.9949], ["Si", 0.2889, 0.9727, 0.0036], ["Si", 0.9527, 0.8081, 0.9909], ["Si", 0.2529, 0.492, 0.9924], ["Si", 0.5528, 0.2048, 0.0068], ["Si", 0.7475, 0.9987, 0.0158], ["Si", 0.4942, 0.7681, 0.0028], ["Si", 0.7367, 0.4754, 0.9995], ["B", 0.2466, 0.9155, 0.8716], ["O", 0.8868, 0.8906, 0.466], ["Si", 0.6283, 0.0844, 0.889], ["O", 0.3857, 0.8646, 0.9891], ["Si", 0.8506, 0.6137, 0.7495], ["O", 0.066, 0.1813, 0.7875], ["O", 0.3505, 0.8453, 0.8684], ["O", 0.7367, 0.648, 0.5874], ["O", 0.5751, 0.8868, 0.7356], ["O", 0.1888, 0.2886, 0.6397], ["O", 0.8086, 0.4824, 0.6423], ["Si", 0.177, 0.5402, 0.9], ["O", 0.2874, 0.9185, 0.5631], ["Si", 0.5479, 0.9426, 0.5851], ["O", 0.4277, 0.0182, 0.8011], ["O", 0.1294, 0.6021, 0.4675], ["O", 0.2387, 0.8111, 0.6401], ["O", 0.6799, 0.9466, 0.8855], ["Si", 0.4676, 0.2215, 0.5698], ["O", 0.7158, 0.722, 0.8975], ["O", 0.0011, 0.8019, 0.94], ["Si", 0.882, 0.9985, 0.7037], ["O", 0.8677, 0.9212, 0.6573], ["O", 0.8946, 0.8337, 0.8603], ["Si", 0.3765, 0.6994, 0.8722], ["O", 0.6896, 0.293, 0.7146], ["B", 0.509, 0.9819, 0.7174], ["O", 0.386, 0.453, 0.9706], ["O", 0.3603, 0.6319, 0.8253], ["O", 0.1678, 0.6278, 0.7894], ["O", 0.8144, 0.6989, 0.5084], ["O", 0.4772, 0.4079, 0.8928], ["O", 0.774, 0.4872, 0.7534], ["O", 0.9413, 0.2396, 0.8599], ["O", 0.596, 0.1463, 0.8419], ["O", 0.1909, 0.1576, 0.7128], ["O", 0.0157, 0.9979, 0.7267], ["O", 0.7437, 0.3059, 0.4897], ["O", 0.3741, 0.3771, 0.4608], ["B", 0.0525, 0.5149, 0.591], ["O", 0.8474, 0.1377, 0.6878], ["O", 0.8798, 0.2372, 0.617], ["O", 0.299, 0.6465, 0.6951], ["O", 0.6476, 0.0929, 0.9926], ["Si", 0.3091, 0.9269, 0.6165], ["O", 0.6931, 0.8306, 0.8122], ["O", 0.9009, 0.8163, 0.5795], ["O", 0.3756, 0.2495, 0.8347], ["O", 0.4559, 0.9116, 0.6262], ["Si", 0.9744, 0.2793, 0.8097], ["O", 0.6345, 0.4905, 0.9581], ["O", 0.5581, 0.0893, 0.701], ["O", 0.4683, 0.3319, 0.6908], ["Si", 0.1727, 0.1541, 0.6601], ["O", 0.7038, 0.426, 0.5638], ["O", 0.5824, 0.7379, 0.9606], ["O", 0.5767, 0.4919, 0.4902], ["O", 0.9986, 0.3753, 0.4827], ["Si", 0.5549, 0.2338, 0.7172], ["O", 0.2583, 0.0544, 0.6354], ["O", 0.0039, 0.1093, 0.4811], ["O", 0.2654, 0.0388, 0.875], ["O", 0.3549, 0.4487, 0.6223], ["Si", 0.5107, 0.412, 0.945], ["Si", 0.4744, 0.1578, 0.8113], ["B", 0.2714, 0.7263, 0.6689], ["B", 0.2797, 0.6829, 0.7952], ["O", 0.5779, 0.5068, 0.635], ["O", 0.0323, 0.1179, 0.6494], ["O", 0.8509, 0.3848, 0.9862], ["Si", 0.7462, 0.8312, 0.8622], ["O", 0.9998, 0.2338, 0.5521], ["O", 0.0641, 0.5825, 0.8684], ["Si", 0.3526, 0.3335, 0.8775], ["O", 0.4099, 0.9724, 0.4847], ["O", 0.5093, 0.8444, 0.546], ["O", 0.3159, 0.7916, 0.7767], ["O", 0.6162, 0.1141, 0.4616], ["O", 0.1321, 0.8646, 0.8719], ["O", 0.7951, 0.9579, 0.7439], ["O", 0.0346, 0.4161, 0.8068], ["O", 0.3031, 0.7604, 0.4982], ["Si", 0.7031, 0.85, 0.7592], ["Si", 0.0519, 0.5632, 0.8146], ["O", 0.2015, 0.9942, 0.7781], ["O", 0.5289, 0.2781, 0.6137], ["Si", 0.1146, 0.0858, 0.7512], ["B", 0.9191, 0.1745, 0.6535], ["Si", 0.7042, 0.5141, 0.6074], ["O", 0.5075, 0.23, 0.767], ["O", 0.1508, 0.4505, 0.5729], ["Si", 0.8592, 0.6849, 0.5599], ["O", 0.8509, 0.2727, 0.7798], ["O", 0.9367, 0.6054, 0.7055], ["Si", 0.9016, 0.1608, 0.9031], ["O", 0.9688, 0.2208, 0.946], ["O", 0.7534, 0.7216, 0.7405], ["Si", 0.8096, 0.3499, 0.737], ["O", 0.2663, 0.0415, 0.9572], ["O", 0.5366, 0.2722, 0.9596], ["O", 0.3227, 0.2618, 0.5693], ["O", 0.316, 0.241, 0.9173], ["Si", 0.2502, 0.3639, 0.5997], ["O", 0.9628, 0.0251, 0.902], ["O", 0.8402, 0.9102, 0.9865], ["O", 0.2769, 0.648, 0.9067], ["Si", 0.9317, 0.4916, 0.6711], ["Si", 0.998, 0.883, 0.8942], ["Si", 0.8388, 0.9325, 0.6044], ["O", 0.1502, 0.509, 0.952], ["Si", 0.3347, 0.9368, 0.7697], ["Si", 0.3758, 0.8719, 0.5226], ["O", 0.6902, 0.9344, 0.5975], ["Si", 0.6409, 0.3803, 0.5189], ["O", 0.9318, 0.632, 0.794], ["O", 0.3831, 0.9665, 0.7199], ["O", 0.926, 0.3673, 0.7019], ["Si", 0.4818, 0.3954, 0.6427], ["O", 0.1944, 0.2394, 0.4909], ["O", 0.238, 0.4258, 0.8733], ["B", 0.9249, 0.1724, 0.581], ["O", 0.8954, 0.0502, 0.5774], ["O", 0.5109, 0.6734, 0.8903], ["O", 0.9721, 0.5843, 0.5652], ["O", 0.4923, 0.0707, 0.9135], ["B", 0.603, 0.7109, 0.9171], ["O", 0.5311, 0.2844, 0.5277], ["O", 0.5029, 0.0774, 0.5679], ["O", 0.0422, 0.5078, 0.6361], ["Si", 0.0474, 0.2411, 0.5016], ["O", 0.7506, 0.1584, 0.9077], ["Si", 0.3434, 0.0958, 0.9157]]}, "structure_after_r2scan": {"lattice_angstrom": [[10.88, 0.0, 0.0], [0.0, 10.88, 0.0], [0.0, 0.0, 30.326]], "sites_fractional": [["Si", 0.9743, 0.9999, 0.4445], ["Si", 0.2722, 0.2761, 0.445], ["Si", 0.0372, 0.4925, 0.4472], ["Si", 0.2283, 0.7129, 0.4525], ["Si", 0.51, 0.0165, 0.4455], ["Si", 0.7111, 0.2232, 0.4445], ["Si", 0.4865, 0.469, 0.4451], ["Si", 0.8045, 0.7672, 0.4577], ["Si", 0.1371, 0.3732, 0.3965], ["Si", 0.374, 0.1256, 0.402], ["Si", 0.1261, 0.873, 0.4096], ["Si", 0.3784, 0.6236, 0.4063], ["Si", 0.6188, 0.3671, 0.3981], ["Si", 0.8622, 0.1264, 0.3997], ["Si", 0.6324, 0.8622, 0.412], ["Si", 0.8857, 0.6158, 0.4092], ["Si", 0.9977, 0.249, 0.3578], ["Si", 0.2468, 0.9958, 0.3603], ["Si", 0.0016, 0.7486, 0.3612], ["Si", 0.2583, 0.5055, 0.3565], ["Si", 0.4944, 0.2458, 0.3552], ["Si", 0.7412, 0.9917, 0.3591], ["Si", 0.5037, 0.7505, 0.3616], ["Si", 0.7526, 0.5014, 0.3604], ["Si", 0.125, 0.125, 0.3139], ["Si", 0.375, 0.375, 0.3139], ["Si", 0.125, 0.625, 0.3139], ["Si", 0.375, 0.875, 0.3139], ["Si", 0.625, 0.125, 0.3139], ["Si", 0.875, 0.375, 0.3139], ["Si", 0.625, 0.625, 0.3139], ["Si", 0.875, 0.875, 0.3139], ["Si", 0.0, 0.0, 0.2691], ["Si", 0.25, 0.25, 0.2691], ["Si", 0.0, 0.5, 0.2691], ["Si", 0.25, 0.75, 0.2691], ["Si", 0.5, 0.0, 0.2691], ["Si", 0.75, 0.25, 0.2691], ["Si", 0.5, 0.5, 0.2691], ["Si", 0.75, 0.75, 0.2691], ["Si", 0.125, 0.375, 0.2242], ["Si", 0.375, 0.125, 0.2242], ["Si", 0.125, 0.875, 0.2242], ["Si", 0.375, 0.625, 0.2242], ["Si", 0.625, 0.375, 0.2242], ["Si", 0.875, 0.125, 0.2242], ["Si", 0.625, 0.875, 0.2242], ["Si", 0.875, 0.625, 0.2242], ["Si", 0.0, 0.25, 0.1794], ["Si", 0.25, 0.0, 0.1794], ["Si", 0.0, 0.75, 0.1794], ["Si", 0.25, 0.5, 0.1794], ["Si", 0.5, 0.25, 0.1794], ["Si", 0.75, 0.0, 0.1794], ["Si", 0.5, 0.75, 0.1794], ["Si", 0.75, 0.5, 0.1794], ["Si", 0.125, 0.125, 0.1345], ["Si", 0.375, 0.375, 0.1345], ["Si", 0.125, 0.625, 0.1345], ["Si", 0.375, 0.875, 0.1345], ["Si", 0.625, 0.125, 0.1345], ["Si", 0.875, 0.375, 0.1345], ["Si", 0.625, 0.625, 0.1345], ["Si", 0.875, 0.875, 0.1345], ["Si", 0.0048, 0.003, 0.0889], ["Si", 0.2472, 0.2508, 0.0872], ["Si", 0.9979, 0.5049, 0.0832], ["Si", 0.2445, 0.7529, 0.0869], ["Si", 0.4977, 0.0023, 0.0939], ["Si", 0.753, 0.2502, 0.094], ["Si", 0.4914, 0.503, 0.0887], ["Si", 0.755, 0.7429, 0.0905], ["Si", 0.1217, 0.3691, 0.037], ["Si", 0.3838, 0.1238, 0.0461], ["Si", 0.1197, 0.8809, 0.0385], ["Si", 0.3677, 0.6286, 0.04], ["Si", 0.6242, 0.3681, 0.0517], ["Si", 0.8798, 0.1367, 0.0482], ["Si", 0.6217, 0.8714, 0.0547], ["Si", 0.8637, 0.6352, 0.034], ["Si", 0.9524, 0.2797, 0.9944], ["Si", 0.2911, 0.9754, 0.0026], ["Si", 0.9505, 0.8113, 0.9911], ["Si", 0.2523, 0.4924, 0.992], ["Si", 0.5525, 0.2067, 0.0068], ["Si", 0.746, 0.0018, 0.0162], ["Si", 0.4977, 0.7743, 0.0034], ["Si", 0.7364, 0.4774, 0.0004], ["B", 0.2322, 0.9292, 0.8714], ["O", 0.8868, 0.8921, 0.4662], ["Si", 0.6231, 0.0933, 0.8876], ["O", 0.3903, 0.8699, 0.9873], ["Si", 0.8468, 0.618, 0.7468], ["O", 0.0449, 0.1746, 0.7832], ["O", 0.3375, 0.8594, 0.8707], ["O", 0.7368, 0.6511, 0.5862], ["O", 0.5731, 0.8926, 0.732], ["O", 0.1898, 0.2922, 0.6385], ["O", 0.806, 0.4811, 0.6401], ["Si", 0.166, 0.5416, 0.8993], ["O", 0.2863, 0.9216, 0.5618], ["Si", 0.5458, 0.9434, 0.5833], ["O", 0.4228, 0.023, 0.8003], ["O", 0.13, 0.6027, 0.467], ["O", 0.2343, 0.8168, 0.6388], ["O", 0.6746, 0.9551, 0.8857], ["Si", 0.4668, 0.2238, 0.5684], ["O", 0.6819, 0.7242, 0.8895], ["O", 0.9956, 0.8064, 0.9393], ["Si", 0.8819, 0.0007, 0.7003], ["O", 0.8642, 0.9255, 0.6539], ["O", 0.8804, 0.8308, 0.8612], ["Si", 0.3578, 0.713, 0.8761], ["O", 0.6867, 0.2922, 0.7122], ["B", 0.5036, 0.9867, 0.7148], ["O", 0.3839, 0.4554, 0.9689], ["O", 0.3603, 0.649, 0.8282], ["O", 0.1676, 0.628, 0.7923], ["O", 0.8117, 0.6994, 0.5065], ["O", 0.4819, 0.4099, 0.8924], ["O", 0.7629, 0.4955, 0.7478], ["O", 0.9372, 0.2419, 0.8581], ["O", 0.5945, 0.1503, 0.8392], ["O", 0.1835, 0.1599, 0.7108], ["O", 0.017, 0.9903, 0.7222], ["O", 0.7441, 0.3056, 0.4889], ["O", 0.3736, 0.3784, 0.4605], ["B", 0.0501, 0.5168, 0.589], ["O", 0.8543, 0.1428, 0.6863], ["O", 0.8768, 0.2364, 0.6142], ["O", 0.2807, 0.6459, 0.6927], ["O", 0.6457, 0.0941, 0.9919], ["Si", 0.3085, 0.9299, 0.615], ["O", 0.6853, 0.8504, 0.8097], ["O", 0.9009, 0.818, 0.577], ["O", 0.3758, 0.2568, 0.8339], ["O", 0.4549, 0.9119, 0.6249], ["Si", 0.9668, 0.2801, 0.8075], ["O", 0.634, 0.4946, 0.9589], ["O", 0.5494, 0.0945, 0.6976], ["O", 0.4657, 0.3392, 0.6892], ["Si", 0.1717, 0.1569, 0.6578], ["O", 0.7022, 0.4288, 0.562], ["O", 0.5952, 0.7508, 0.9623], ["O", 0.5759, 0.4932, 0.4888], ["O", 0.9993, 0.3782, 0.4817], ["Si", 0.55, 0.2377, 0.7148], ["O", 0.2613, 0.0584, 0.6343], ["O", 0.0041, 0.1094, 0.4802], ["O", 0.2516, 0.0525, 0.8742], ["O", 0.3535, 0.4532, 0.6198], ["Si", 0.5115, 0.415, 0.945], ["Si", 0.4711, 0.163, 0.8097], ["B", 0.2598, 0.7289, 0.667], ["B", 0.2768, 0.6898, 0.7971], ["O", 0.5763, 0.5112, 0.633], ["O", 0.0335, 0.1197, 0.6446], ["O", 0.8488, 0.3864, 0.9854], ["Si", 0.732, 0.8387, 0.8604], ["O", 0.0013, 0.2351, 0.5503], ["O", 0.0481, 0.5687, 0.8677], ["Si", 0.3545, 0.3419, 0.8768], ["O", 0.4098, 0.9755, 0.4839], ["O", 0.5066, 0.8452, 0.5446], ["O", 0.3079, 0.7961, 0.7757], ["O", 0.6173, 0.1136, 0.4619], ["O", 0.1179, 0.8778, 0.8693], ["O", 0.7924, 0.9673, 0.7407], ["O", 0.0391, 0.4108, 0.8034], ["O", 0.3003, 0.7627, 0.4972], ["Si", 0.7004, 0.8604, 0.7568], ["Si", 0.0488, 0.5578, 0.8134], ["O", 0.1978, 0.0006, 0.7769], ["O", 0.5266, 0.2815, 0.6125], ["Si", 0.1076, 0.0842, 0.7483], ["B", 0.9207, 0.1762, 0.6502], ["Si", 0.7026, 0.5168, 0.6052], ["O", 0.5024, 0.2323, 0.7647], ["O", 0.1486, 0.4522, 0.5715], ["Si", 0.8579, 0.6866, 0.5575], ["O", 0.84, 0.287, 0.7796], ["O", 0.9312, 0.6119, 0.7023], ["Si", 0.8949, 0.1667, 0.902], ["O", 0.9654, 0.2243, 0.9447], ["O", 0.7547, 0.7313, 0.7408], ["Si", 0.8029, 0.3566, 0.7346], ["O", 0.2663, 0.0459, 0.9563], ["O", 0.5349, 0.2749, 0.9596], ["O", 0.3218, 0.264, 0.5679], ["O", 0.311, 0.2506, 0.9161], ["Si", 0.2492, 0.3667, 0.5978], ["O", 0.9467, 0.0277, 0.901], ["O", 0.8379, 0.9127, 0.9868], ["O", 0.2421, 0.6671, 0.9043], ["Si", 0.9282, 0.4952, 0.669], ["Si", 0.9853, 0.8865, 0.8935], ["Si", 0.8369, 0.9344, 0.6009], ["O", 0.1489, 0.5052, 0.9512], ["Si", 0.3304, 0.9412, 0.769], ["Si", 0.3738, 0.8741, 0.521], ["O", 0.6884, 0.9353, 0.5947], ["Si", 0.6408, 0.3817, 0.517], ["O", 0.93, 0.6247, 0.7912], ["O", 0.3785, 0.9693, 0.719], ["O", 0.9226, 0.3733, 0.7011], ["Si", 0.4799, 0.4002, 0.6407], ["O", 0.195, 0.2396, 0.4897], ["O", 0.2448, 0.4399, 0.8719], ["B", 0.9241, 0.1735, 0.5778], ["O", 0.8921, 0.0521, 0.5737], ["O", 0.4758, 0.6773, 0.9042], ["O", 0.9706, 0.5861, 0.5632], ["O", 0.4853, 0.081, 0.9105], ["B", 0.5865, 0.7182, 0.9188], ["O", 0.5317, 0.2854, 0.5266], ["O", 0.5008, 0.0793, 0.5674], ["O", 0.0389, 0.51, 0.6341], ["Si", 0.0479, 0.2425, 0.4995], ["O", 0.7438, 0.1695, 0.9061], ["Si", 0.3364, 0.105, 0.9143]]}, "definitions": "The barrier for holes is the channel's valence edge less the insulator's, and that for electrons is the insulator's conduction edge less the channel's. By our own rule, the glass's valence edge passes over one filled level for every 20 anions, which in oxides usually puts it 0.2 to 0.7 eV under the highest, and with nitrogen can put it further. Its conduction edge passes over up to as many empty levels that are spread over fewer than ten atoms.", "run_times": ["r²SCAN and HSE06 on the channel's crystal in our DFT code (8 atoms): 26 s on 16 vCPUs (Intel Xeon).", "melt, quench and vibrations of the glass with PET-MAD, 6 runs (116 atoms): 1,017 to 2,958 s each on 4 vCPUs (AMD EPYC, Intel Xeon).", "r²SCAN relaxation of the glass in our DFT code, 6 runs (116 atoms): 87 to 425 s each on 16 vCPUs (AMD EPYC, Intel Xeon).", "levels of the glass in our DFT code, once with HSE06 and twice with dielectric-dependent PBE0, 6 runs (116 atoms): 215 to 599 s each on 16 vCPUs (AMD EPYC, Intel Xeon).", "melt and quench of the insulator on the channel with PET-MAD, 10 runs (220 atoms): 550 to 1,357 s each on 16 vCPUs (AMD EPYC, Intel Xeon).", "r²SCAN relaxation of the stack in our DFT code, 10 runs (220 atoms): 122 to 231 s each on 16 vCPUs (Intel Xeon)."]}